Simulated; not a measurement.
{"formula": "Ba2GeTe2S2", "space_group": "P2_1/m", "property": "relaxed structure and formation energy", "method": {"name": "r²SCAN+rVV10", "program": "dft", "known_error": "On compounds with a large volume per atom in our tests, it missed measured formation enthalpies by 0.06 eV per atom and volumes by 1.7% on average. Its competing phases and elements may have used any of our builds. Put on one zero, their energies agreed within 0.13 meV per atom in nine of ten, but about one magnetic run in fifty ended in another state."}, "notes": ["A learned potential took the relaxation's first steps, and DFT finished it. No distortion of lower symmetry was looked for, except any that an order of spins or orbitals brings, so the crystal may be unstable against one.", "The values with spin–orbit coupling rest on a further run, with no atom moved. All the others leave it out.", "The hull is built from a list of measured and predicted phases of these elements, in the same method. Most of those were relaxed by a learned potential and then loosely by DFT, which in a few left the potential's cell as it was.", "A label such as Ba1 counts that element's sites, in the structure's order.", "The formation energy is relative to bcc Ba, diamond Ge, trigonal Te and orthorhombic S₈.", "Our list of phases has no other structure of this formula, so none was compared.", "Without spin–orbit coupling, a narrow gap in r²SCAN+rVV10 of a compound of Sb, Te, Hg or Tl can be too wide as well as too narrow.", "With spin–orbit coupling a gap in r²SCAN+rVV10 is usually too narrow, so it needn't be nearer the real one than the gap without."], "values": {"formation_energy_eV_per_atom": -1.527, "energy_above_hull_meV_per_atom": 0, "cohesive_energy_eV_per_atom": 4.34, "band_gap_eV": 1.15, "gap_is_direct": false, "least_direct_gap_eV": 1.3, "density_g_per_cm3": 4.97, "volume_Å3_per_atom": 31.83, "magnetic_order": "none", "formation_energy_with_spin_orbit_eV_per_atom": -1.524, "band_gap_with_spin_orbit_eV": 1.05, "least_direct_gap_with_spin_orbit_eV": 1.2, "dimensions_of_bonding": 3, "is_polar": false, "nearest_neighbours_Å": {"Ge–S": 2.23, "Ge–Te": 2.57, "Ba–S": 3.19}, "neighbours": {"Ba1": "4 S (2 at 3.21 and 2 at 3.28 Å) and 4 Te (1 at 3.60, 1 at 3.61 and 2 at 3.72 Å) [1 more Te at 4.16 Å]", "Ba2": "4 S (2 at 3.19 and 2 at 3.24 Å), 4 Te (1 at 3.61, 1 at 3.62 and 2 at 3.73 Å) and 1 Ge at 3.73 Å [1 more Te at 4.15 Å]", "Ge": "2 S at 2.23 Å (102° apart) and 2 Te at 2.57 Å [GeS₂Te₂ tetrahedron, angles 102 to 125°]", "Te1": "1 Ge at 2.57 Å and 4 Ba (1 at 3.60, 1 at 3.61 and 2 at 3.73 Å)", "Te2": "1 Ge at 2.57 Å and 4 Ba (1 at 3.61, 1 at 3.62 and 2 at 3.72 Å)", "S": "1 Ge at 2.23 Å and 4 Ba at 3.19 to 3.28 Å"}, "lowest_mixture_of_other_formulas": [{"formula": "Ba2GeS4", "space_group": "P2_1/m", "share_of_atoms": 0.5, "formation_energy_eV_per_atom": -1.738, "structure_is_by_analogy": true}, {"formula": "Ba2Ge2Te5", "space_group": "Pna2_1", "share_of_atoms": 0.214, "formation_energy_eV_per_atom": -1.027, "structure_is_from": "the Materials Project"}, {"formula": "Ba2GeTe5", "space_group": "Pnma", "share_of_atoms": 0.191, "formation_energy_eV_per_atom": -1.123, "structure_is_by_analogy": true}, {"formula": "BaTe", "space_group": "Fm-3m", "share_of_atoms": 0.095, "formation_energy_eV_per_atom": -2.114, "structure_is_from": "the Materials Project"}], "energy_above_that_mixture_meV_per_atom": -23}, "structure": {"cell": {"a": 7.319, "b": 7.034, "c": 9.111, "beta": 108.2}, "sites": [["Ba", "2e", 0.2117, 0.25, 0.0529], ["Ba", "2e", 0.2097, 0.25, 0.5521], ["Ge", "2e", 0.7841, 0.25, 0.1963], ["Te", "2e", 0.6121, 0.25, 0.4032], ["Te", "2e", 0.6139, 0.25, 0.9036], ["S", "4f", 0.0144, 0.504, 0.7519]], "relaxed_in": "r²SCAN+rVV10", "before_relaxation": {"source": "a calculated one from the Open Quantum Materials Database", "space_group": "P2_1/m", "cell": {"a": 7.45, "b": 7.106, "c": 9.249, "beta": 108.07}, "sites": [["Ba", "2e", 0.2091, 0.25, 0.0506], ["Ba", "2e", 0.2103, 0.25, 0.5524], ["Ge", "2e", 0.7843, 0.25, 0.1982], ["Te", "2e", 0.6066, 0.25, 0.3992], ["Te", "2e", 0.618, 0.25, 0.9073], ["S", "4f", 0.0152, 0.5047, 0.7495]]}}, "notes_on_the_results": {"notes": ["Through its 4 Te and 4 S, Ba1 shares faces with 2 Ba, edges with 6 Ba and 4 Ge, and corners with 6 Ba. Through its 4 Te and 4 S, Ba2 shares faces with 2 Ba, edges with 6 Ba and 3 Ge, and corners with 6 Ba and 2 Ge. Through its 2 Te and 2 S, Ge shares edges with 7 Ba, and corners with 2 Ba.", "The Ba₂GeS₄ in the mixture lies 16 meV per atom below a measured form, which is in space group Pnma (COD 1538526).", "The relaxed crystal is itself among the listed phases, one from OQMD.", "No moments survive from a start with parallel spins.", "The band gap is indirect, from Γ to the zone-boundary point k = (0.5, 0, 0). The least direct gap lies at Γ. Here k is in the reciprocal axes of the conventional cell."]}, "run_times": {"relaxation_and_ground_state": ["The learned potential PET-MAD, first guess at the structure, which DFT may not use (14 atoms): 15 s on 4 vCPUs (AMD EPYC).", "r²SCAN+rVV10 single point, 2 runs (14 atoms): 9 s (18 k-points) and 22 s (24 k-points, spin-polarised) on 4 vCPUs (Intel Xeon).", "r²SCAN+rVV10 single point (14 atoms, 90 k-points): 10 s on 16 vCPUs (Intel Xeon).", "r²SCAN+rVV10 relaxation (14 atoms, 24 k-points, 6 steps): 46 s on 4 vCPUs (AMD EPYC 7R43).", "r²SCAN+rVV10 single point with band energies, 2 runs (14 atoms, 24 k-points): 20 s (bands at 21 k-points) and 67 s (bands at 76 k-points) on 4 vCPUs (Intel Xeon).", "r²SCAN+rVV10+SOC single point with band energies (14 atoms, 18 k-points, bands at 13 k-points): 13 s on 16 vCPUs (AMD EPYC).", "r²SCAN+rVV10+SOC single point with band energies (14 atoms, 18 k-points, with a search for the band edges over many further k-points): 4 s on one H100 GPU.", "Together these used 18 vCPU-minutes and 4 s of an H100."]}}